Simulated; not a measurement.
{"formula": "AuV2O6", "space_group": "P-1", "property": "electric field gradients and quadrupole couplings", "method": {"name": "r²SCAN+U (U = 1 eV on V)", "program": "dft", "known_error": "These runs use the DFT code's usual PAW data, as the ground state did."}, "notes": ["The gradients are for atoms at rest. Vzz is the tensor's principal value of largest size. A coupling is the size of eQVzz/h, for the isotope's tabulated quadrupole moment Q (Stone, IAEA, INDC(NDS)-0833, 2021). A site's number counts its element's sites in the structure's order.", "Spin–orbit coupling is left out, which can move the gradients at and beside Au. In our tests it moved some heavy elements' by next to nothing, and Bi's in Bi₂Se₃ by over half.", "The gradients are those of the magnetic state, whose order, uneven filling of the orbitals or slight distortion can give a site a gradient or an asymmetry that the structure's symmetry forbids. Where it makes a site's atoms differ, the largest is given. An NQR line leaves out the hyperfine field of that order, which would split it.", "The remaining notes are on the crystal's structure and ground state.", "r²SCAN+U can choose the wrong magnetic order, or give one to a crystal that really has none."], "caution": "Some of these results are doubtful; see the notes after them.", "structure": {"cell": {"a": 3.641, "b": 5.15, "c": 6.761, "alpha": 79.6, "beta": 87.22, "gamma": 79.11}, "sites": [["Au", "1a", 0, 0, 0], ["V", "2i", 0.2207, 0.5481, 0.6759], ["O", "2i", 0.1342, 0.8537, 0.7367], ["O", "2i", 0.2632, 0.3219, 0.8875], ["O", "2i", 0.2635, 0.4851, 0.3954]], "relaxed_in": "r²SCAN+U (U = 1 eV on V)", "starting_structure": "a guess, made by putting other elements into another crystal's structure, and relaxing or resizing it with learned potentials"}, "values": {"sites": {"Au": {"Vzz_1e21_V_per_m2": 8.17, "asymmetry": 0.59, "Vzz_axis": "at 85° to its shortest bond (to O)", "isotope": "197Au", "quadrupole_coupling_size_MHz": 108, "highest_NQR_line_MHz": 57.0}, "V": {"Vzz_1e21_V_per_m2": 1.73, "asymmetry": 0.63, "isotope": "51V", "quadrupole_coupling_size_MHz": 2.17, "highest_NQR_line_MHz": 0.446}, "O1": {"Vzz_1e21_V_per_m2": 6.41, "asymmetry": 0.47, "isotope": "17O", "quadrupole_coupling_size_MHz": 3.97, "highest_NQR_line_MHz": 1.14}, "O2": {"Vzz_1e21_V_per_m2": 6.96, "asymmetry": 0.53, "isotope": "17O", "quadrupole_coupling_size_MHz": 4.31, "highest_NQR_line_MHz": 1.23}, "O3": {"Vzz_1e21_V_per_m2": -4.52, "asymmetry": 0.81, "isotope": "17O", "quadrupole_coupling_size_MHz": 2.8, "highest_NQR_line_MHz": 0.763}}}, "ground_state": {"method": "r²SCAN+U", "program": "dft", "energy_above_hull_meV_per_atom": 51, "magnetic_order": "antiferromagnetic"}, "notes_on_the_results": {"notes": ["By Löwdin's projections in the DFT code, Au's d orbitals hold 9.16 electrons, and dxy + dx²−y² − (dxz + dyz)/2 − dz² is −0.54, with z along the axis of Vzz. These counts move charge from anions to cations, so they compare only between sites with like neighbours, and to about 0.03 electron. A positive imbalance makes Vzz more positive, but uneven p orbitals, which aren't counted, often outweigh it.", "The gradient at Au is less sure than the known error says. Those of linear gold(I) were 11 to 38% too small, and those of square-planar gold(III) up to 1.9 mm/s off, most of all where the measured one is near zero.", "Where the asymmetry is near 1, Vzz's sign and axis say little.", "The remaining notes are on the crystal's structure and ground state.", "The crystal has moments on Au, which has no U, and in our tests on such compounds the gap in r²SCAN+U was typically a third of HSE06's."]}, "run_times": {"this_property": ["r²SCAN+U single point with electric field gradients (18 atoms, 192 k-points, spin-polarised): 20 s on 16 vCPUs (Intel Xeon).", "r²SCAN+U single point (18 atoms, 192 k-points, spin-polarised): 40 s on 16 vCPUs (AMD EPYC).", "Together these used 16 vCPU-minutes."]}}